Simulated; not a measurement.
{"formula": "Sc2Te3", "space_group": "R-3c", "property": "band gap", "method": {"name": "HSE06, without phonons or spin–orbit coupling, but for the values that name the coupling", "program": "dft", "known_error": "In our tests on 27 semiconductors to which it gave under 1 eV, HSE06 missed the measured gap by 0.2 eV on average."}, "notes": ["The change that spin–orbit coupling makes to the gap is from HSE06 made self-consistent with it.", "In our tests on 16 gaps under 4 eV, HSE06 with the coupling was 0.2 eV narrower than measured on average, and it can be 1 eV narrower in an ionic crystal.", "Coordinates of k are in the reciprocal axes of the conventional cell."], "values": {"band_gap_eV": 0.99, "gap_type": "indirect", "valence_top_at": "Γ", "conduction_bottom_at": "zone-boundary point k = (0, 0.5, 1)", "least_direct_gap_eV": 1.1, "least_direct_gap_at": "Γ", "band_gap_with_spin_orbit_eV": 0.7, "least_direct_gap_with_spin_orbit_eV": 0.82}, "structure": {"cell": {"a": 7.229, "c": 19.929}, "sites": [["Sc", "12c", 0, 0, 0.1605], ["Te", "18e", 0.3217, 0, 0.25]], "relaxed_in": "r²SCAN+rVV10", "starting_structure": "a calculated one from the Alexandria database"}, "ground_state": {"method": "r²SCAN+rVV10", "program": "dft", "energy_above_hull_meV_per_atom": 37, "band_gap_eV": 0.6, "band_gap_with_spin_orbit_eV": 0.34, "magnetic_order": "none"}, "notes_on_the_results": {"notes": ["The remaining notes are on the crystal's structure and ground state.", "The crystal lies 37 meV per atom above another structure of this formula, a measured one (COD 9008008) in space group Fddd."]}, "run_times": {"this_property": ["HSE06 single point, 2 runs (10 atoms): 11 s (16 k-points) and 22 s (4×4×4 k-mesh) on 16 vCPUs (AMD EPYC).", "HSE06+SOC single point (10 atoms, 16 k-points): 51 s on 16 vCPUs (AMD EPYC).", "Together these used 22 vCPU-minutes."]}}